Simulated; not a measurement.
{"material": "amorphous La₁O₀.₉₁N₀.₃₉ on monolayer MoTe₂", "family": "amorphous insulators on monolayer channels", "design": {"channel": "MoTe2", "host": "La", "guest": null, "share": 0.3, "nitrogen": 0.3}, "what": "one periodic stack of amorphous La₁O₀.₉₁N₀.₃₉ and monolayer MoTe₂, with two interfaces", "formula": "La54Mo12H8N22O52Te24", "method": "A stack is periodic, with one perfect trigonal prismatic sheet of 12 formula units between the two faces of a film of the insulator. The film was melted and quenched alone by the learned potential PET-MAD, with every mass set to 25 u, and four hydrogens on each face, which extra anions balance (two H₂O in an oxide). Restraints kept it within 21 Å, the anions apart, and each hydrogen on an anion near its face. That potential, with D3's dispersion, laid the sheet on the film and set the stack's height. Then r²SCAN+rVV10 relaxed its atoms for up to about eight steps at Γ, and r²SCAN at one other k-point lined up the sheet and the film's middle by the potentials at their atoms. The insulator's edges are medians over 6 cells of the glass alone, which PET-MAD quenched and r²SCAN relaxed. They are from PBE0 with 1/ε∞ of exact exchange, in one snapshot of PET-MAD's zero-point and 300 K vibrations. The sheet is cut from the 2H crystal, as r²SCAN+rVV10 relaxes that. Its edges are the free sheet's in HSE06, each moved as spin–orbit coupling moves r²SCAN's. The code is our DFT code, but for the crystal, the spin–orbit shifts and the glass's ε∞, which are VASP's.", "check_against_measurements": {"summary": "This method failed its check, against 20 barriers for holes by photoemission on MoS₂ and WS₂ of one or more layers. A change of insulator was 1.31 eV off (root mean square), where 0.5 was allowed and predicting no change gives 1.28. The values were 1.0 eV off, and the worst, one each of TiO₂ and ZnO, 2.5 eV. Three changes of channel on silica were 0.95 eV off, against 0.57. Six conduction edges by internal photoemission were from 0.4 eV too low to 1.4 eV too high. These figures are from before hydrogen was tethered to the anions in the melt. The channel's gap, which the barrier for electrons subtracts, is unchecked, as are the density, the permittivity and the bonds.", "properties": {}}, "caveats": ["The barriers rest on the dipoles of the film's faces, which the potential and the assumed amount of hydrogen set, and the standard errors leave that out. The potential feels no long-range field, and nothing keeps a film unpolarised. So a stack's barriers are for the film's middle, between faces whose own can differ by 2 eV. An insulator that is grown on a sheet may meet it quite differently, and its screening of the sheet's gap isn't included.", "A stack has a gap if r²SCAN gives it over 0.3 eV at its one k-point. The others are averaged in, and the mean is unsound if they are the majority.", "By our own rule, a cell is partly crystallised if its cations' strongest Bragg peak is over half a perfect crystal's. Glassy ones have 0.15 to 0.4 of it, and some lie between.", "The hybrid's gaps of these glasses can miss those of real films by about 2 eV either way. Silica's is 9.9 eV against a measured 8.9 (Afanas'ev and Stesmans, 2000).", "The quick quench leaves defects in some films, such as molecules of water, or silicon with under four anions."], "this_stack": {"electron_barrier_ev": null, "hole_barrier_ev": null, "r2scan_gap_at_one_k_point_ev": 0.032}, "mean_of_all_stacks": {"electron_barrier_ev": null, "hole_barrier_ev": null, "percent_with_a_gap": 0.0}, "partly_crystallised": false, "strongest_bragg_peak_of_the_cations": 0.294, "closest_pair_across_without_hydrogen": {"atoms": "Te–N", "angstrom": 2.0}, "hydrogens_on_no_anion": 0, "oxygens_with_two_or_more_hydrogens": 0, "quench_ps": 15.3, "structure_from_learned_potential": {"lattice_angstrom": [[12.271, 0.0, 0.0], [-6.135, 10.627, 0.0], [0.0, 0.0, 25.922]], "sites_fractional": [["Mo", 0.1879, 0.6603, 0.0503], ["Te", 0.8535, 0.3236, 0.9744], ["Te", 0.8499, 0.324, 0.1312], ["Mo", 0.3406, 0.9957, 0.0541], ["Te", 0.0169, 0.6576, 0.9826], ["Te", 0.0194, 0.6608, 0.1162], ["Mo", 0.1895, 0.1303, 0.051], ["Te", 0.8508, 0.8179, 0.9836], ["Te", 0.8557, 0.8135, 0.1149], ["Mo", 0.3692, 0.5117, 0.0512], ["Te", 0.0305, 0.1677, 0.9913], ["Te", 0.0247, 0.1594, 0.119], ["Mo", 0.5154, 0.8024, 0.0488], ["Te", 0.183, 0.487, 0.985], ["Te", 0.1863, 0.4928, 0.1189], ["Mo", 0.5109, 0.3161, 0.0537], ["Te", 0.1686, 0.9902, 0.9632], ["Te", 0.1852, 0.9855, 0.1299], ["Mo", 0.6641, 0.6563, 0.0517], ["Te", 0.3481, 0.3226, 0.985], ["Te", 0.3442, 0.3244, 0.1187], ["Mo", 0.8568, 0.9868, 0.0515], ["Te", 0.5195, 0.6556, 0.9736], ["Te", 0.5175, 0.6597, 0.1288], ["Mo", 0.6976, 0.1848, 0.0518], ["Te", 0.353, 0.8336, 0.9835], ["Te", 0.3602, 0.8289, 0.1163], ["Mo", 0.8575, 0.4716, 0.052], ["Te", 0.5117, 0.1548, 0.9836], ["Te", 0.5158, 0.1554, 0.1228], ["Mo", 0.0444, 0.8478, 0.0483], ["Te", 0.6862, 0.4877, 0.9892], ["Te", 0.687, 0.4899, 0.1168], ["Mo", 0.9983, 0.3265, 0.054], ["Te", 0.6867, 0.9968, 0.9861], ["Te", 0.6794, 0.9935, 0.1114], ["La", 0.9107, 0.2662, 0.4193], ["O", 0.9648, 0.3885, 0.4981], ["La", 0.919, 0.0759, 0.8791], ["N", 0.6238, 0.8312, 0.5247], ["La", 0.1635, 0.903, 0.7098], ["La", 0.4519, 0.8921, 0.2686], ["La", 0.7704, 0.9611, 0.7614], ["La", 0.4917, 0.1007, 0.639], ["O", 0.2974, 0.147, 0.2524], ["O", 0.174, 0.2331, 0.5666], ["O", 0.4022, 0.0813, 0.5502], ["La", 0.9001, 0.7976, 0.8315], ["La", 0.7792, 0.469, 0.75], ["N", 0.9766, 0.3977, 0.3489], ["O", 0.6741, 0.0156, 0.2512], ["O", 0.1956, 0.8729, 0.4402], ["O", 0.7733, 0.7605, 0.7593], ["N", 0.3783, 0.0399, 0.7148], ["O", 0.9129, 0.6436, 0.697], ["La", 0.5919, 0.116, 0.3801], ["O", 0.1511, 0.5624, 0.8052], ["O", 0.5589, 0.7902, 0.7771], ["O", 0.1784, 0.1234, 0.7083], ["La", 0.1734, 0.2603, 0.254], ["N", 0.7925, 0.0842, 0.3684], ["O", 0.3182, 0.7986, 0.5188], ["O", 0.9324, 0.5898, 0.8349], ["O", 0.5899, 0.3782, 0.522], ["O", 0.9069, 0.0915, 0.6894], ["La", 0.7861, 0.7281, 0.6719], ["O", 0.1197, 0.3727, 0.6633], ["O", 0.4256, 0.4777, 0.454], ["O", 0.4847, 0.911, 0.6118], ["La", 0.5531, 0.1156, 0.7809], ["N", 0.9912, 0.0437, 0.8019], ["O", 0.4869, 0.2551, 0.3915], ["O", 0.0932, 0.2471, 0.4303], ["La", 0.8848, 0.9468, 0.3349], ["La", 0.2633, 0.0601, 0.3964], ["La", 0.4387, 0.8456, 0.7252], ["O", 0.1023, 0.9139, 0.6162], ["La", 0.7724, 0.6406, 0.2337], ["La", 0.7889, 0.9426, 0.2155], ["O", 0.6746, 0.1487, 0.5822], ["La", 0.5435, 0.5932, 0.7682], ["La", 0.4058, 0.2642, 0.7302], ["O", 0.6552, 0.7475, 0.2494], ["La", 0.0349, 0.1114, 0.4972], ["N", 0.8209, 0.5437, 0.429], ["N", 0.0652, 0.943, 0.3581], ["La", 0.0812, 0.2298, 0.7496], ["La", 0.3115, 0.7891, 0.3914], ["N", 0.7884, 0.619, 0.596], ["La", 0.7153, 0.979, 0.6023], ["La", 0.262, 0.4685, 0.8447], ["O", 0.1893, 0.7306, 0.6733], ["La", 0.1342, 0.5591, 0.2905], ["La", 0.8124, 0.2406, 0.6758], ["O", 0.4126, 0.2851, 0.6271], ["N", 0.416, 0.9018, 0.8147], ["La", 0.5429, 0.8442, 0.8631], ["La", 0.8527, 0.224, 0.2853], ["O", 0.6877, 0.1776, 0.4637], ["La", 0.7961, 0.7552, 0.5358], ["O", 0.2143, 0.0929, 0.4847], ["La", 0.1323, 0.5367, 0.7181], ["La", 0.5344, 0.6386, 0.3181], ["N", 0.6963, 0.7555, 0.3775], ["La", 0.4228, 0.6415, 0.4995], ["La", 0.7588, 0.3239, 0.5295], ["La", 0.2578, 0.419, 0.3948], ["O", 0.1195, 0.5841, 0.5655], ["O", 0.3517, 0.6701, 0.8755], ["La", 0.5162, 0.9836, 0.5156], ["O", 0.9142, 0.8414, 0.2595], ["O", 0.709, 0.3091, 0.8314], ["O", 0.4176, 0.1967, 0.8167], ["N", 0.3359, 0.3742, 0.3173], ["La", 0.7013, 0.9026, 0.4336], ["O", 0.4715, 0.5024, 0.8598], ["La", 0.098, 0.838, 0.2872], ["La", 0.3153, 0.7157, 0.606], ["N", 0.3689, 0.7038, 0.3162], ["La", 0.4863, 0.2983, 0.3024], ["La", 0.9807, 0.6328, 0.6129], ["O", 0.6918, 0.2761, 0.3175], ["N", 0.3065, 0.4023, 0.7577], ["N", 0.9236, 0.3763, 0.7459], ["O", 0.8848, 0.4046, 0.6088], ["O", 0.5893, 0.4342, 0.7831], ["N", 0.639, 0.0284, 0.7093], ["O", 0.3627, 0.6396, 0.6849], ["O", 0.6462, 0.5073, 0.2982], ["La", 0.8461, 0.4914, 0.3421], ["O", 0.9541, 0.1018, 0.2673], ["La", 0.3688, 0.2563, 0.539], ["O", 0.0011, 0.7292, 0.5168], ["La", 0.9685, 0.771, 0.4216], ["O", 0.2538, 0.5887, 0.4404], ["N", 0.9442, 0.6045, 0.2601], ["La", 0.6342, 0.4231, 0.6245], ["La", 0.1931, 0.0608, 0.8323], ["La", 0.3561, 0.4577, 0.6551], ["O", 0.7291, 0.087, 0.8353], ["O", 0.9028, 0.9067, 0.4696], ["O", 0.7567, 0.8781, 0.856], ["O", 0.3305, 0.5346, 0.5735], ["La", 0.1953, 0.9138, 0.5325], ["O", 0.0798, 0.6971, 0.354], ["O", 0.0553, 0.2935, 0.844], ["La", 0.0825, 0.6009, 0.4809], ["N", 0.644, 0.2935, 0.6949], ["O", 0.077, 0.373, 0.2506], ["O", 0.9188, 0.1397, 0.5672], ["O", 0.5117, 0.9121, 0.4296], ["O", 0.8401, 0.8852, 0.6062], ["La", 0.2169, 0.7572, 0.8473], ["La", 0.9335, 0.3891, 0.8345], ["N", 0.3869, 0.9785, 0.3386], ["N", 0.0539, 0.9932, 0.9064], ["N", 0.2301, 0.7665, 0.2305], ["La", 0.569, 0.3662, 0.8646], ["La", 0.0688, 0.3684, 0.5764], ["O", 0.7359, 0.6014, 0.8722], ["La", 0.6029, 0.4493, 0.4372], ["La", 0.048, 0.0741, 0.6315], ["N", 0.578, 0.5406, 0.6811], ["N", 0.1229, 0.8665, 0.8028], ["H", 0.957, 0.5833, 0.2231], ["H", 0.3075, 0.1074, 0.222], ["H", 0.2608, 0.716, 0.2097], ["H", 0.1809, 0.7806, 0.2019], ["H", 0.7085, 0.6347, 0.8998], ["H", 0.7233, 0.1601, 0.8462], ["H", 0.5044, 0.5602, 0.8886], ["H", 0.8711, 0.5739, 0.8619]]}, "structure_after_r2scan": {"lattice_angstrom": [[12.271, 0.0, 0.0], [-6.135, 10.627, 0.0], [0.0, 0.0, 25.922]], "sites_fractional": [["Mo", 0.1829, 0.6556, 0.0509], ["Te", 0.8486, 0.3162, 0.9749], ["Te", 0.8477, 0.3188, 0.1326], ["Mo", 0.3591, 0.013, 0.0565], ["Te", 0.0144, 0.6584, 0.9839], ["Te", 0.0153, 0.6621, 0.1158], ["Mo", 0.1917, 0.1202, 0.0503], ["Te", 0.851, 0.8155, 0.9836], ["Te", 0.8554, 0.8148, 0.1151], ["Mo", 0.3734, 0.5089, 0.0509], ["Te", 0.0345, 0.1711, 0.9917], ["Te", 0.027, 0.1589, 0.1177], ["Mo", 0.5202, 0.8184, 0.0495], ["Te", 0.1844, 0.4842, 0.986], ["Te", 0.1891, 0.4896, 0.1185], ["Mo", 0.5093, 0.3053, 0.0549], ["Te", 0.1708, 0.9895, 0.959], ["Te", 0.1903, 0.9862, 0.1319], ["Mo", 0.6633, 0.6558, 0.0515], ["Te", 0.3497, 0.3199, 0.9851], ["Te", 0.3421, 0.3222, 0.1183], ["Mo", 0.8565, 0.9873, 0.0504], ["Te", 0.5201, 0.6634, 0.9756], ["Te", 0.518, 0.6641, 0.1267], ["Mo", 0.6882, 0.1716, 0.0532], ["Te", 0.349, 0.8348, 0.9862], ["Te", 0.3574, 0.8283, 0.117], ["Mo", 0.8604, 0.4659, 0.0527], ["Te", 0.5158, 0.1581, 0.9803], ["Te", 0.5222, 0.1578, 0.1283], ["Mo", 0.0469, 0.8574, 0.0485], ["Te", 0.686, 0.4839, 0.9905], ["Te", 0.6878, 0.4894, 0.1165], ["Mo", 0.9952, 0.3286, 0.0547], ["Te", 0.6899, 0.9983, 0.9846], ["Te", 0.6886, 0.9929, 0.1164], ["La", 0.9075, 0.25, 0.4237], ["O", 0.9649, 0.3902, 0.4984], ["La", 0.9177, 0.0801, 0.8778], ["N", 0.6255, 0.8286, 0.5223], ["La", 0.1605, 0.8911, 0.7116], ["La", 0.4509, 0.8929, 0.2688], ["La", 0.7701, 0.9651, 0.7586], ["La", 0.488, 0.1064, 0.6359], ["O", 0.3086, 0.1565, 0.2499], ["O", 0.1745, 0.2348, 0.5649], ["O", 0.4176, 0.0874, 0.5451], ["La", 0.8923, 0.7984, 0.8269], ["La", 0.7758, 0.4947, 0.7473], ["N", 0.9725, 0.3818, 0.3529], ["O", 0.6774, 0.0076, 0.2552], ["O", 0.2103, 0.869, 0.4435], ["O", 0.7583, 0.7557, 0.7567], ["N", 0.3855, 0.0331, 0.7159], ["O", 0.9216, 0.6882, 0.6964], ["La", 0.5967, 0.1115, 0.3809], ["O", 0.1422, 0.5579, 0.808], ["O", 0.5565, 0.8051, 0.7756], ["O", 0.184, 0.1256, 0.7128], ["La", 0.1821, 0.2671, 0.2523], ["N", 0.7894, 0.0781, 0.3688], ["O", 0.3267, 0.7788, 0.5186], ["O", 0.9304, 0.5979, 0.8339], ["O", 0.596, 0.4003, 0.5217], ["O", 0.885, 0.025, 0.6765], ["La", 0.7863, 0.7533, 0.6663], ["O", 0.1047, 0.3552, 0.6626], ["O", 0.3932, 0.4298, 0.4636], ["O", 0.4772, 0.9113, 0.6167], ["La", 0.5732, 0.1401, 0.778], ["N", 0.9848, 0.0395, 0.8011], ["O", 0.4937, 0.2584, 0.3908], ["O", 0.0713, 0.1977, 0.423], ["La", 0.9357, 0.99, 0.3488], ["La", 0.2797, 0.0626, 0.4012], ["La", 0.4453, 0.8591, 0.7186], ["O", 0.1323, 0.924, 0.6195], ["La", 0.7734, 0.6325, 0.2409], ["La", 0.7921, 0.929, 0.2277], ["O", 0.677, 0.1536, 0.5855], ["La", 0.5262, 0.6018, 0.7602], ["La", 0.4128, 0.2755, 0.7298], ["O", 0.649, 0.7273, 0.2472], ["La", 0.0195, 0.0804, 0.5003], ["N", 0.8222, 0.5446, 0.4319], ["N", 0.0936, 0.9477, 0.3598], ["La", 0.0806, 0.2304, 0.749], ["La", 0.3163, 0.7829, 0.3928], ["N", 0.7879, 0.6388, 0.5975], ["La", 0.746, 0.9953, 0.6007], ["La", 0.2542, 0.4695, 0.8479], ["O", 0.191, 0.7248, 0.6779], ["La", 0.1361, 0.5539, 0.2938], ["La", 0.8047, 0.261, 0.6723], ["O", 0.4111, 0.286, 0.6238], ["N", 0.4006, 0.9065, 0.8093], ["La", 0.5365, 0.8545, 0.859], ["La", 0.8573, 0.2229, 0.2861], ["O", 0.689, 0.1719, 0.4647], ["La", 0.7942, 0.7416, 0.5264], ["O", 0.2075, 0.0785, 0.4891], ["La", 0.1401, 0.5323, 0.7192], ["La", 0.5104, 0.617, 0.3156], ["N", 0.6304, 0.6878, 0.3929], ["La", 0.426, 0.6327, 0.4964], ["La", 0.7512, 0.3305, 0.5246], ["La", 0.2444, 0.3908, 0.3994], ["O", 0.1129, 0.5792, 0.571], ["O", 0.3473, 0.6817, 0.875], ["La", 0.5303, 0.9776, 0.5173], ["O", 0.9072, 0.8345, 0.2731], ["O", 0.7074, 0.336, 0.828], ["O", 0.4182, 0.2061, 0.8149], ["N", 0.3347, 0.3785, 0.3186], ["La", 0.6876, 0.8775, 0.4284], ["O", 0.4724, 0.5241, 0.8574], ["La", 0.1025, 0.8328, 0.2901], ["La", 0.3159, 0.7096, 0.6065], ["N", 0.3702, 0.7068, 0.3145], ["La", 0.4939, 0.2902, 0.3039], ["La", 0.9797, 0.6451, 0.613], ["O", 0.6897, 0.269, 0.3152], ["N", 0.2892, 0.3984, 0.7615], ["N", 0.9182, 0.396, 0.7421], ["O", 0.8446, 0.4244, 0.6095], ["O", 0.5823, 0.4493, 0.7802], ["N", 0.6548, 0.0498, 0.7123], ["O", 0.366, 0.6321, 0.6868], ["O", 0.649, 0.5002, 0.3049], ["La", 0.8472, 0.4802, 0.3475], ["O", 0.9715, 0.1067, 0.2736], ["La", 0.3724, 0.2652, 0.5313], ["O", 0.009, 0.7345, 0.5187], ["La", 0.9876, 0.7681, 0.4227], ["O", 0.2518, 0.5712, 0.4394], ["N", 0.9441, 0.5948, 0.2655], ["La", 0.637, 0.4349, 0.6204], ["La", 0.1947, 0.0656, 0.8278], ["La", 0.353, 0.4486, 0.6497], ["O", 0.7269, 0.1048, 0.8385], ["O", 0.8976, 0.8998, 0.45], ["O", 0.7484, 0.883, 0.856], ["O", 0.3263, 0.5297, 0.5724], ["La", 0.2131, 0.9139, 0.5341], ["O", 0.0824, 0.6897, 0.3583], ["O", 0.0465, 0.2914, 0.8395], ["La", 0.0914, 0.5986, 0.484], ["N", 0.6358, 0.2997, 0.6976], ["O", 0.0767, 0.3725, 0.2495], ["O", 0.9162, 0.1545, 0.5595], ["O", 0.5128, 0.9117, 0.4298], ["O", 0.8878, 0.9147, 0.5791], ["La", 0.1979, 0.7507, 0.848], ["La", 0.9218, 0.3894, 0.83], ["N", 0.3883, 0.9748, 0.3391], ["N", 0.0637, 0.0083, 0.9058], ["N", 0.2233, 0.7539, 0.232], ["La", 0.5642, 0.3833, 0.8622], ["La", 0.0759, 0.3637, 0.5728], ["O", 0.7371, 0.61, 0.8744], ["La", 0.6069, 0.4787, 0.4282], ["La", 0.0737, 0.077, 0.6311], ["N", 0.5734, 0.5466, 0.6771], ["N", 0.116, 0.8645, 0.8035], ["H", 0.9454, 0.5672, 0.2279], ["H", 0.313, 0.1132, 0.2196], ["H", 0.2663, 0.7121, 0.2131], ["H", 0.1638, 0.7504, 0.2033], ["H", 0.7086, 0.6496, 0.899], ["H", 0.7108, 0.1533, 0.8636], ["H", 0.5115, 0.5901, 0.8829], ["H", 0.8676, 0.5789, 0.8607]]}, "definitions": "The barrier for holes is the channel's valence edge less the insulator's, and that for electrons is the insulator's conduction edge less the channel's. By our own rule, the glass's valence edge passes over one filled level for every 20 anions, which in oxides usually puts it 0.2 to 0.7 eV under the highest, and with nitrogen can put it further. Its conduction edge passes over up to as many empty levels that are spread over fewer than ten atoms.", "notes_on_the_results": {"why_null": "Most of this design's stacks have no gap, so charge can cross their interfaces and pin the line-up. The mean barriers are left null, as are those of each stack with no gap."}, "run_times": ["r²SCAN and HSE06 on the channel in our DFT code, 2 runs (3 to 12 atoms): 17 to 235 s each on 16 vCPUs (AMD EPYC, Intel Xeon).", "melt, quench and vibrations of the glass with PET-MAD, 6 runs (92 atoms): 809 to 1,671 s each on 4 vCPUs (AMD EPYC, Intel Xeon).", "r²SCAN relaxation of the glass in our DFT code, 6 runs (92 atoms): 412 to 1,314 s each on 16 vCPUs (AMD EPYC).", "levels of the glass in our DFT code, once with HSE06 and twice with dielectric-dependent PBE0, 6 runs (92 atoms): 327 to 481 s each on 16 vCPUs (AMD EPYC).", "melt and quench of the film with PET-MAD, 16 runs (136 atoms): 1,942 to 4,006 s each on 4 vCPUs (AMD EPYC).", "relaxation of the sheet on the film with PET-MAD and D3, 16 runs (172 atoms): 446 to 1,077 s each on 4 vCPUs (AMD EPYC).", "r²SCAN+rVV10 relaxation of the stack in our DFT code, 16 runs (172 atoms): 159 to 588 s each on 16 vCPUs (AMD EPYC, Intel Xeon)."]}